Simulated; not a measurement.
{"formula": "MgZn7Se8", "space_group": "F-43m", "property": "core-level binding energy in X-ray photoemission", "of": {"line": "Se 3d5/2"}, "method": {"name": "HSE06 without the valence electrons' spin–orbit coupling, with a core electron taken out of one atom in a supercell of 64 atoms, and the valence electrons relaxed (ΔSCF)", "program": "dft", "known_error": "In our tests without moments, this calculation in HSE06 put 15 measured lines of elements past Ti too low by 0.4 to 2.8 eV, so only differences between one element's crystals should be set against measurements."}, "notes": ["The hole leaves the supercell charged. The DFT code adds 0.29 eV for its periodic images, with the electrons' permittivity of 6.1 that it gives in r²SCAN.", "Counted from the valence band's top, an energy tells as much of that top as of the atom's charge, and a spectrum that is counted from the Fermi level would lie higher.", "The sites of Se are numbered as the structure lists them, and a value without a site is the mean over its atoms.", "The energies are the calculation's own, with no measured line to set their scale. In the supercell, the DFT code's search for a lower state of the electrons was off. Satellites, vibrations and surfaces are left out.", "The remaining notes are on the crystal's structure and ground state.", "The gap in r²SCAN is typically 20 to 30% too narrow, by our tests."], "structure": {"cell": {"a": 11.402}, "sites": [["Mg", "4a", 0, 0, 0], ["Zn", "4b", 0.5, 0.5, 0.5], ["Zn", "24g", 0, 0.25, 0.25], ["Se", "16e", 0.128, 0.128, 0.128], ["Se", "16e", 0.6251, 0.6251, 0.6251]], "relaxed_in": "r²SCAN", "starting_structure": "an ordered model of a disordered alloy, made by putting other elements into a structure from the Materials Project or the Crystallography Open Database and relaxing it with the learned potential PET-OMat"}, "values": {"binding_energy_from_the_valence_band_top_eV": 52.42, "binding_energy_from_the_valence_band_top_by_site_eV": {"Se1": 52.38, "Se2": 52.46}, "counted_from": "the valence band's top"}, "ground_state": {"method": "r²SCAN", "program": "dft", "energy_above_hull_meV_per_atom": 9, "magnetic_order": "none"}, "notes_on_the_results": {"notes": ["The same calculation in plain r²SCAN gives a mean of 53.77 eV. Part of that difference is the core's own, and alike in all of the element's crystals."]}, "run_times": {"this_property": ["HSE06 single point (16 atoms, 32 k-points): 39 s on 16 vCPUs (AMD EPYC).", "r²SCAN DFPT permittivity and Born charges with their ground state (16 atoms, 4×4×4 k-mesh, further k-points of its own for the field's response): 38 s on 16 vCPUs (AMD EPYC).", "pydefect, image-charge correction: 2 s on 4 vCPUs (AMD EPYC).", "HSE06 ΔSCF core-level binding energy from a ground state and a spin-polarised core-hole run, 2 runs (64 atoms, 2×2×2 k-mesh): 20 to 44 min each on 32 vCPUs.", "r²SCAN single point (16 atoms, 32 k-points): 13 s on 4 vCPUs (AMD EPYC).", "r²SCAN ΔSCF core-level binding energy from a ground state and a spin-polarised core-hole run, 2 runs (64 atoms, 2×2×2 k-mesh): 2.2 to 2.6 min each on 16 vCPUs (AMD EPYC).", "Together these used 36 vCPU-hours."]}}